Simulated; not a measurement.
{"formula": "CuNb2O6", "space_group": "P2_1/c", "property": "shifts of the vibrations at Γ with pressure", "method": {"name": "harmonic modes at Γ, from force constants by displacements in r²SCAN, in cells with 2% less and more volume, with the shape and atoms relaxed, in the same magnetic order", "program": "The DFT code, with our own scripts for the modes and their slopes", "known_error": "We haven't tested a magnet's slopes against measurement, but in 14 insulators without moments, half of 62 measured slopes, all under 10 cm⁻¹ per GPa, were met within 0.4."}, "notes": ["A Grüneisen parameter is −d ln ν/d ln V, and a slope is that times the frequency over the bulk modulus, both at zero pressure and 0 K.", "In our tests, two codes' Grüneisen parameters differed by up to 0.15 for lines above 170 cm⁻¹, and mostly by up to 0.4 for those from 90 to 150, and none under 90 was compared. For a line near 90 cm⁻¹ that pressure softens fast, they were −5.9 and −4.4.", "Polar modes are taken at their transverse frequencies.", "The cell's angles change too, so the axes' changes needn't add up to the volume's.", "The remaining notes are on the crystal's structure and ground state.", "r²SCAN can choose the wrong magnetic order, or give one to a crystal that really has none."], "caution": "The crystal's structure or ground state is in some doubt; see the notes after the results.", "structure": {"cell": {"a": 4.999, "b": 14.221, "c": 5.786, "beta": 92.35}, "sites": [["Cu", "4e", 0.2497, 0.0023, 0.1537], ["Nb", "4e", 0.2372, 0.6584, 0.2084], ["Nb", "4e", 0.2707, 0.1623, 0.6517], ["O", "4e", 0.0511, 0.5987, 0.9321], ["O", "4e", 0.073, 0.5773, 0.4068], ["O", "4e", 0.0978, 0.246, 0.3452], ["O", "4e", 0.4012, 0.7449, 0.9133], ["O", "4e", 0.4443, 0.0789, 0.8397], ["O", "4e", 0.4363, 0.0967, 0.3562]], "relaxed_in": "r²SCAN", "starting_structure": "a measured one from the Crystallography Open Database"}, "values": {"highest_mode_slope_cm-1_per_GPa": 2.9, "highest_mode_gruneisen_parameter": 0.38, "least_gruneisen_parameter_of_modes_from_50_cm-1": null, "modes": [{"frequency_cm-1": 60, "symmetry": "Ag", "allowed_in": "Raman", "gruneisen_parameter": 3.0, "slope_cm-1_per_GPa": 1.6, "kinetic_energy_and_motion": "Nb 69%, O 29%"}, {"frequency_cm-1": 72, "symmetry": "Au", "allowed_in": "infrared", "gruneisen_parameter": 4.2, "slope_cm-1_per_GPa": 2.6, "kinetic_energy_and_motion": "Cu 54%, Nb 29%, O 17%"}, {"frequency_cm-1": 76, "symmetry": "Ag", "allowed_in": "Raman", "gruneisen_parameter": 2.0, "slope_cm-1_per_GPa": 1.3, "kinetic_energy_and_motion": "Nb 71%, O 25%"}, {"frequency_cm-1": 98, "symmetry": "Au", "allowed_in": "infrared", "gruneisen_parameter": 0.8, "slope_cm-1_per_GPa": 0.7, "kinetic_energy_and_motion": "Cu 45%, Nb 33%, O 22%"}, {"frequency_cm-1": 105, "symmetry": "Bg", "allowed_in": "Raman", "gruneisen_parameter": null, "slope_cm-1_per_GPa": null, "kinetic_energy_and_motion": "Nb 55%, O 26%, Cu 20%"}, {"frequency_cm-1": 111, "symmetry": "Bu", "allowed_in": "infrared", "gruneisen_parameter": null, "slope_cm-1_per_GPa": null, "kinetic_energy_and_motion": "Cu 70%, Nb 20%"}, {"frequency_cm-1": 121, "symmetry": "Ag", "allowed_in": "Raman", "gruneisen_parameter": null, "slope_cm-1_per_GPa": null, "kinetic_energy_and_motion": "Cu 81%"}, {"frequency_cm-1": 123, "symmetry": "Bg", "allowed_in": "Raman", "gruneisen_parameter": 2.6, "slope_cm-1_per_GPa": 2.8, "kinetic_energy_and_motion": "Cu 75%, Nb 19%"}, {"frequency_cm-1": 130, "symmetry": "Bu", "allowed_in": "infrared", "gruneisen_parameter": 1.9, "slope_cm-1_per_GPa": 2.2, "kinetic_energy_and_motion": "Nb 66%, Cu 23%"}, {"frequency_cm-1": 137, "symmetry": "Bg", "allowed_in": "Raman", "gruneisen_parameter": 1.0, "slope_cm-1_per_GPa": 1.1, "kinetic_energy_and_motion": "Nb 72%, O 24%"}, {"frequency_cm-1": 139, "symmetry": "Au", "allowed_in": "infrared", "gruneisen_parameter": null, "slope_cm-1_per_GPa": null, "kinetic_energy_and_motion": "Nb 49%, Cu 33%, O 18%"}, {"frequency_cm-1": 144, "symmetry": "Ag", "allowed_in": "Raman", "gruneisen_parameter": 1.1, "slope_cm-1_per_GPa": 1.3, "kinetic_energy_and_motion": "Nb 69%, Cu 20%"}, {"frequency_cm-1": 150, "symmetry": "Bg", "allowed_in": "Raman", "gruneisen_parameter": 0.6, "slope_cm-1_per_GPa": 0.8, "kinetic_energy_and_motion": "Nb 58%, O 23%, Cu 19%"}, {"frequency_cm-1": 156, "symmetry": "Bu", "allowed_in": "infrared", "gruneisen_parameter": 0.8, "slope_cm-1_per_GPa": 1.1, "kinetic_energy_and_motion": "Nb 68%, Cu 20%"}, {"frequency_cm-1": 162, "symmetry": "Ag", "allowed_in": "Raman", "gruneisen_parameter": 0.5, "slope_cm-1_per_GPa": 0.7, "kinetic_energy_and_motion": "Nb 52%, Cu 24%, O 24%"}, {"frequency_cm-1": 173, "symmetry": "Bg", "allowed_in": "Raman", "gruneisen_parameter": 0.18, "slope_cm-1_per_GPa": 0.3, "kinetic_energy_and_motion": "O 45%, Cu 28%, Nb 27%"}, {"frequency_cm-1": 179, "symmetry": "Ag", "allowed_in": "Raman", "gruneisen_parameter": 0.46, "slope_cm-1_per_GPa": 0.7, "kinetic_energy_and_motion": "O 53%, Cu 29%, Nb 18%"}, {"frequency_cm-1": 179, "symmetry": "Bu", "allowed_in": "infrared", "gruneisen_parameter": 1.11, "slope_cm-1_per_GPa": 1.7, "kinetic_energy_and_motion": "O 41%, Nb 33%, Cu 26%"}, {"frequency_cm-1": 189, "symmetry": "Au", "allowed_in": "infrared", "gruneisen_parameter": 0.83, "slope_cm-1_per_GPa": 1.4, "kinetic_energy_and_motion": "Nb 38%, O 37%, Cu 25%"}, {"frequency_cm-1": 192, "symmetry": "Bu", "allowed_in": "infrared", "gruneisen_parameter": 0.37, "slope_cm-1_per_GPa": 0.6, "kinetic_energy_and_motion": "O 46%, Cu 31%, Nb 24%"}, {"frequency_cm-1": 196, "symmetry": "Bg", "allowed_in": "Raman", "gruneisen_parameter": 0.63, "slope_cm-1_per_GPa": 1.1, "kinetic_energy_and_motion": "Nb 43%, Cu 35%, O 22%"}, {"frequency_cm-1": 200, "symmetry": "Ag", "allowed_in": "Raman", "gruneisen_parameter": 1.36, "slope_cm-1_per_GPa": 2.4, "kinetic_energy_and_motion": "O 51%, Cu 30%, Nb 19%"}, {"frequency_cm-1": 201, "symmetry": "Au", "allowed_in": "infrared", "gruneisen_parameter": 0.32, "slope_cm-1_per_GPa": 0.6, "kinetic_energy_and_motion": "Nb 63%, O 29%"}, {"frequency_cm-1": 205, "symmetry": "Bu", "allowed_in": "infrared", "gruneisen_parameter": 0.94, "slope_cm-1_per_GPa": 1.7, "kinetic_energy_and_motion": "O 84%"}, {"frequency_cm-1": 207, "symmetry": "Bg", "allowed_in": "Raman", "gruneisen_parameter": 0.46, "slope_cm-1_per_GPa": 0.8, "kinetic_energy_and_motion": "Nb 55%, Cu 26%, O 19%"}, {"frequency_cm-1": 212, "symmetry": "Au", "allowed_in": "infrared", "gruneisen_parameter": 0.35, "slope_cm-1_per_GPa": 0.6, "kinetic_energy_and_motion": "O 41%, Nb 35%, Cu 23%"}, {"frequency_cm-1": 215, "symmetry": "Ag", "allowed_in": "Raman", "gruneisen_parameter": 0.83, "slope_cm-1_per_GPa": 1.5, "kinetic_energy_and_motion": "O 47%, Nb 39%"}, {"frequency_cm-1": 221, "symmetry": "Bu", "allowed_in": "infrared", "gruneisen_parameter": -0.75, "slope_cm-1_per_GPa": -1.4, "kinetic_energy_and_motion": "O 79%, Nb 19%"}, {"frequency_cm-1": 221, "symmetry": "Ag", "allowed_in": "Raman", "gruneisen_parameter": 0.07, "slope_cm-1_per_GPa": 0.1, "kinetic_energy_and_motion": "O 61%, Nb 36%"}, {"frequency_cm-1": 226, "symmetry": "Au", "allowed_in": "infrared", "gruneisen_parameter": 0.65, "slope_cm-1_per_GPa": 1.3, "kinetic_energy_and_motion": "Nb 62%, O 34%"}, {"frequency_cm-1": 227, "symmetry": "Bg", "allowed_in": "Raman", "gruneisen_parameter": 1.41, "slope_cm-1_per_GPa": 2.8, "kinetic_energy_and_motion": "Nb 66%, O 30%"}, {"frequency_cm-1": 232, "symmetry": "Au", "allowed_in": "infrared", "gruneisen_parameter": 0.64, "slope_cm-1_per_GPa": 1.3, "kinetic_energy_and_motion": "Nb 64%, O 28%"}, {"frequency_cm-1": 235, "symmetry": "Ag", "allowed_in": "Raman", "gruneisen_parameter": 0.54, "slope_cm-1_per_GPa": 1.1, "kinetic_energy_and_motion": "O 63%, Cu 23%"}, {"frequency_cm-1": 241, "symmetry": "Bu", "allowed_in": "infrared", "gruneisen_parameter": 0.7, "slope_cm-1_per_GPa": 1.5, "kinetic_energy_and_motion": "O 47%, Nb 46%"}, {"frequency_cm-1": 244, "symmetry": "Au", "allowed_in": "infrared", "gruneisen_parameter": -0.2, "slope_cm-1_per_GPa": -0.4, "kinetic_energy_and_motion": "O 66%, Nb 30%"}, {"frequency_cm-1": 245, "symmetry": "Bg", "allowed_in": "Raman", "gruneisen_parameter": 0.14, "slope_cm-1_per_GPa": 0.3, "kinetic_energy_and_motion": "Nb 45%, O 39%, Cu 16%"}, {"frequency_cm-1": 251, "symmetry": "Bu", "allowed_in": "infrared", "gruneisen_parameter": 1.57, "slope_cm-1_per_GPa": 3.4, "kinetic_energy_and_motion": "O 51%, Nb 43%"}, {"frequency_cm-1": 259, "symmetry": "Bg", "allowed_in": "Raman", "gruneisen_parameter": -0.1, "slope_cm-1_per_GPa": -0.2, "kinetic_energy_and_motion": "O 72%, Nb 20%"}, {"frequency_cm-1": 266, "symmetry": "Bu", "allowed_in": "infrared", "gruneisen_parameter": -0.01, "slope_cm-1_per_GPa": 0.0, "kinetic_energy_and_motion": "O 94%"}, {"frequency_cm-1": 270, "symmetry": "Ag", "allowed_in": "Raman", "gruneisen_parameter": 0.9, "slope_cm-1_per_GPa": 2.1, "kinetic_energy_and_motion": "O 80%, Cu 15%"}, {"frequency_cm-1": 271, "symmetry": "Bg", "allowed_in": "Raman", "gruneisen_parameter": 0.57, "slope_cm-1_per_GPa": 1.3, "kinetic_energy_and_motion": "O 73%, Nb 16%"}, {"frequency_cm-1": 273, "symmetry": "Au", "allowed_in": "infrared", "gruneisen_parameter": -0.48, "slope_cm-1_per_GPa": -1.1, "kinetic_energy_and_motion": "O 61%, Nb 20%, Cu 19%"}, {"frequency_cm-1": 284, "symmetry": "Au", "allowed_in": "infrared", "gruneisen_parameter": -0.03, "slope_cm-1_per_GPa": -0.1, "kinetic_energy_and_motion": "O 71%, Cu 17%"}, {"frequency_cm-1": 284, "symmetry": "Ag", "allowed_in": "Raman", "gruneisen_parameter": 0.68, "slope_cm-1_per_GPa": 1.7, "kinetic_energy_and_motion": "O 81%"}, {"frequency_cm-1": 290, "symmetry": "Bg", "allowed_in": "Raman", "gruneisen_parameter": 0.22, "slope_cm-1_per_GPa": 0.6, "kinetic_energy_and_motion": "O 77%"}, {"frequency_cm-1": 293, "symmetry": "Au", "allowed_in": "infrared", "gruneisen_parameter": 0.34, "slope_cm-1_per_GPa": 0.8, "kinetic_energy_and_motion": "O 96%"}, {"frequency_cm-1": 295, "symmetry": "Bu", "allowed_in": "infrared", "gruneisen_parameter": 0.36, "slope_cm-1_per_GPa": 0.9, "kinetic_energy_and_motion": "O 75%, Cu 19%"}, {"frequency_cm-1": 297, "symmetry": "Ag", "allowed_in": "Raman", "gruneisen_parameter": 0.53, "slope_cm-1_per_GPa": 1.4, "kinetic_energy_and_motion": "O 62%, Nb 30%"}, {"frequency_cm-1": 313, "symmetry": "Bg", "allowed_in": "Raman", "gruneisen_parameter": 0.56, "slope_cm-1_per_GPa": 1.5, "kinetic_energy_and_motion": "O 93%"}, {"frequency_cm-1": 317, "symmetry": "Bu", "allowed_in": "infrared", "gruneisen_parameter": 0.06, "slope_cm-1_per_GPa": 0.2, "kinetic_energy_and_motion": "O 89%"}, {"frequency_cm-1": 319, "symmetry": "Ag", "allowed_in": "Raman", "gruneisen_parameter": 0.43, "slope_cm-1_per_GPa": 1.2, "kinetic_energy_and_motion": "O 79%, Nb 19%"}, {"frequency_cm-1": 330, "symmetry": "Bg", "allowed_in": "Raman", "gruneisen_parameter": 0.11, "slope_cm-1_per_GPa": 0.3, "kinetic_energy_and_motion": "O 91%; stretches Cu–O"}, {"frequency_cm-1": 339, "symmetry": "Au", "allowed_in": "infrared", "gruneisen_parameter": 0.59, "slope_cm-1_per_GPa": 1.7, "kinetic_energy_and_motion": "O 77%, Nb 15%"}, {"frequency_cm-1": 340, "symmetry": "Bu", "allowed_in": "infrared", "gruneisen_parameter": 0.45, "slope_cm-1_per_GPa": 1.3, "kinetic_energy_and_motion": "O 74%, Nb 26%"}, {"frequency_cm-1": 343, "symmetry": "Ag", "allowed_in": "Raman", "gruneisen_parameter": 0.76, "slope_cm-1_per_GPa": 2.3, "kinetic_energy_and_motion": "O 70%, Nb 27%"}, {"frequency_cm-1": 347, "symmetry": "Ag", "allowed_in": "Raman", "gruneisen_parameter": 0.51, "slope_cm-1_per_GPa": 1.5, "kinetic_energy_and_motion": "O 74%, Cu 16%"}, {"frequency_cm-1": 362, "symmetry": "Bu", "allowed_in": "infrared", "gruneisen_parameter": 0.77, "slope_cm-1_per_GPa": 2.4, "kinetic_energy_and_motion": "O 43%, Nb 33%, Cu 25%"}, {"frequency_cm-1": 363, "symmetry": "Au", "allowed_in": "infrared", "gruneisen_parameter": 0.24, "slope_cm-1_per_GPa": 0.8, "kinetic_energy_and_motion": "O 82%"}, {"frequency_cm-1": 363, "symmetry": "Bg", "allowed_in": "Raman", "gruneisen_parameter": 0.52, "slope_cm-1_per_GPa": 1.6, "kinetic_energy_and_motion": "O 57%, Cu 24%, Nb 19%"}, {"frequency_cm-1": 384, "symmetry": "Ag", "allowed_in": "Raman", "gruneisen_parameter": 0.68, "slope_cm-1_per_GPa": 2.2, "kinetic_energy_and_motion": "O 80%; stretches Cu–O"}, {"frequency_cm-1": 391, "symmetry": "Bg", "allowed_in": "Raman", "gruneisen_parameter": 0.49, "slope_cm-1_per_GPa": 1.6, "kinetic_energy_and_motion": "O 95%"}, {"frequency_cm-1": 392, "symmetry": "Au", "allowed_in": "infrared", "gruneisen_parameter": 0.77, "slope_cm-1_per_GPa": 2.6, "kinetic_energy_and_motion": "O 89%"}, {"frequency_cm-1": 393, "symmetry": "Bu", "allowed_in": "infrared", "gruneisen_parameter": 0.79, "slope_cm-1_per_GPa": 2.7, "kinetic_energy_and_motion": "O 86%"}, {"frequency_cm-1": 399, "symmetry": "Bg", "allowed_in": "Raman", "gruneisen_parameter": 1.08, "slope_cm-1_per_GPa": 3.7, "kinetic_energy_and_motion": "O 89%"}, {"frequency_cm-1": 400, "symmetry": "Ag", "allowed_in": "Raman", "gruneisen_parameter": 0.65, "slope_cm-1_per_GPa": 2.2, "kinetic_energy_and_motion": "O 88%"}, {"frequency_cm-1": 415, "symmetry": "Au", "allowed_in": "infrared", "gruneisen_parameter": 1.11, "slope_cm-1_per_GPa": 4.0, "kinetic_energy_and_motion": "O 90%"}, {"frequency_cm-1": 421, "symmetry": "Ag", "allowed_in": "Raman", "gruneisen_parameter": 1.33, "slope_cm-1_per_GPa": 4.8, "kinetic_energy_and_motion": "O 80%; stretches Nb–O"}, {"frequency_cm-1": 430, "symmetry": "Bg", "allowed_in": "Raman", "gruneisen_parameter": 1.0, "slope_cm-1_per_GPa": 3.7, "kinetic_energy_and_motion": "O 98%"}, {"frequency_cm-1": 434, "symmetry": "Bu", "allowed_in": "infrared", "gruneisen_parameter": 0.53, "slope_cm-1_per_GPa": 2.0, "kinetic_energy_and_motion": "O 90%"}, {"frequency_cm-1": 441, "symmetry": "Au", "allowed_in": "infrared", "gruneisen_parameter": 0.84, "slope_cm-1_per_GPa": 3.2, "kinetic_energy_and_motion": "O 96%"}, {"frequency_cm-1": 441, "symmetry": "Bu", "allowed_in": "infrared", "gruneisen_parameter": 1.21, "slope_cm-1_per_GPa": 4.6, "kinetic_energy_and_motion": "O 86%; stretches Nb–O"}, {"frequency_cm-1": 449, "symmetry": "Bg", "allowed_in": "Raman", "gruneisen_parameter": 1.18, "slope_cm-1_per_GPa": 4.6, "kinetic_energy_and_motion": "O 93%; stretches Nb–O"}, {"frequency_cm-1": 451, "symmetry": "Ag", "allowed_in": "Raman", "gruneisen_parameter": 0.72, "slope_cm-1_per_GPa": 2.8, "kinetic_energy_and_motion": "O 97%"}, {"frequency_cm-1": 455, "symmetry": "Bu", "allowed_in": "infrared", "gruneisen_parameter": 0.71, "slope_cm-1_per_GPa": 2.8, "kinetic_energy_and_motion": "O 93%"}, {"frequency_cm-1": 455, "symmetry": "Au", "allowed_in": "infrared", "gruneisen_parameter": 1.1, "slope_cm-1_per_GPa": 4.3, "kinetic_energy_and_motion": "O 93%; stretches Cu–O"}, {"frequency_cm-1": 478, "symmetry": "Bg", "allowed_in": "Raman", "gruneisen_parameter": 0.97, "slope_cm-1_per_GPa": 4.0, "kinetic_energy_and_motion": "O 92%"}, {"frequency_cm-1": 481, "symmetry": "Bu", "allowed_in": "infrared", "gruneisen_parameter": 0.5, "slope_cm-1_per_GPa": 2.1, "kinetic_energy_and_motion": "O 89%; stretches Nb–O"}, {"frequency_cm-1": 484, "symmetry": "Au", "allowed_in": "infrared", "gruneisen_parameter": 0.74, "slope_cm-1_per_GPa": 3.1, "kinetic_energy_and_motion": "O 90%; stretches Nb–O"}, {"frequency_cm-1": 485, "symmetry": "Ag", "allowed_in": "Raman", "gruneisen_parameter": null, "slope_cm-1_per_GPa": null, "kinetic_energy_and_motion": "O 87%; stretches Nb–O"}, {"frequency_cm-1": 513, "symmetry": "Bg", "allowed_in": "Raman", "gruneisen_parameter": null, "slope_cm-1_per_GPa": null, "kinetic_energy_and_motion": "O 90%; stretches Nb–O"}, {"frequency_cm-1": 520, "symmetry": "Bu", "allowed_in": "infrared", "gruneisen_parameter": 0.85, "slope_cm-1_per_GPa": 3.8, "kinetic_energy_and_motion": "O 95%; stretches Nb–O"}, {"frequency_cm-1": 522, "symmetry": "Ag", "allowed_in": "Raman", "gruneisen_parameter": 0.92, "slope_cm-1_per_GPa": 4.2, "kinetic_energy_and_motion": "O 95%; stretches Nb–O"}, {"frequency_cm-1": 527, "symmetry": "Au", "allowed_in": "infrared", "gruneisen_parameter": 0.78, "slope_cm-1_per_GPa": 3.5, "kinetic_energy_and_motion": "O 89%; stretches Nb–O"}, {"frequency_cm-1": 559, "symmetry": "Au", "allowed_in": "infrared", "gruneisen_parameter": 0.88, "slope_cm-1_per_GPa": 4.2, "kinetic_energy_and_motion": "O 93%; stretches Nb–O"}, {"frequency_cm-1": 559, "symmetry": "Bg", "allowed_in": "Raman", "gruneisen_parameter": 0.87, "slope_cm-1_per_GPa": 4.2, "kinetic_energy_and_motion": "O 94%; stretches Nb–O"}, {"frequency_cm-1": 588, "symmetry": "Au", "allowed_in": "infrared", "gruneisen_parameter": 0.54, "slope_cm-1_per_GPa": 2.8, "kinetic_energy_and_motion": "O 84%, Nb 16%; stretches Nb–O"}, {"frequency_cm-1": 605, "symmetry": "Ag", "allowed_in": "Raman", "gruneisen_parameter": 0.66, "slope_cm-1_per_GPa": 3.4, "kinetic_energy_and_motion": "O 96%; stretches Nb–O"}, {"frequency_cm-1": 613, "symmetry": "Bu", "allowed_in": "infrared", "gruneisen_parameter": 0.73, "slope_cm-1_per_GPa": 3.9, "kinetic_energy_and_motion": "O 92%; stretches Nb–O"}, {"frequency_cm-1": 616, "symmetry": "Au", "allowed_in": "infrared", "gruneisen_parameter": 0.54, "slope_cm-1_per_GPa": 2.9, "kinetic_energy_and_motion": "O 87%; stretches Nb–O"}, {"frequency_cm-1": 618, "symmetry": "Bu", "allowed_in": "infrared", "gruneisen_parameter": 0.35, "slope_cm-1_per_GPa": 1.9, "kinetic_energy_and_motion": "O 87%; stretches Nb–O"}, {"frequency_cm-1": 635, "symmetry": "Bg", "allowed_in": "Raman", "gruneisen_parameter": 0.65, "slope_cm-1_per_GPa": 3.6, "kinetic_energy_and_motion": "O 87%; stretches Nb–O"}, {"frequency_cm-1": 647, "symmetry": "Ag", "allowed_in": "Raman", "gruneisen_parameter": 0.63, "slope_cm-1_per_GPa": 3.5, "kinetic_energy_and_motion": "O 86%; stretches Nb–O"}, {"frequency_cm-1": 675, "symmetry": "Au", "allowed_in": "infrared", "gruneisen_parameter": 0.42, "slope_cm-1_per_GPa": 2.4, "kinetic_energy_and_motion": "O 89%; stretches Nb–O"}, {"frequency_cm-1": 679, "symmetry": "Bu", "allowed_in": "infrared", "gruneisen_parameter": 0.56, "slope_cm-1_per_GPa": 3.3, "kinetic_energy_and_motion": "O 85%; stretches Nb–O"}, {"frequency_cm-1": 680, "symmetry": "Bg", "allowed_in": "Raman", "gruneisen_parameter": 0.55, "slope_cm-1_per_GPa": 3.2, "kinetic_energy_and_motion": "O 90%; stretches Nb–O"}, {"frequency_cm-1": 702, "symmetry": "Ag", "allowed_in": "Raman", "gruneisen_parameter": 0.52, "slope_cm-1_per_GPa": 3.2, "kinetic_energy_and_motion": "O 87%; stretches Nb–O"}, {"frequency_cm-1": 789, "symmetry": "Au", "allowed_in": "infrared", "gruneisen_parameter": 0.41, "slope_cm-1_per_GPa": 2.8, "kinetic_energy_and_motion": "O 97%; stretches Nb–O"}, {"frequency_cm-1": 795, "symmetry": "Bu", "allowed_in": "infrared", "gruneisen_parameter": 0.28, "slope_cm-1_per_GPa": 1.9, "kinetic_energy_and_motion": "O 97%; stretches Nb–O"}, {"frequency_cm-1": 809, "symmetry": "Bg", "allowed_in": "Raman", "gruneisen_parameter": 0.48, "slope_cm-1_per_GPa": 3.4, "kinetic_energy_and_motion": "O 95%; stretches Nb–O"}, {"frequency_cm-1": 813, "symmetry": "Bg", "allowed_in": "Raman", "gruneisen_parameter": 0.47, "slope_cm-1_per_GPa": 3.3, "kinetic_energy_and_motion": "O 92%; stretches Nb–O"}, {"frequency_cm-1": 816, "symmetry": "Ag", "allowed_in": "Raman", "gruneisen_parameter": 0.37, "slope_cm-1_per_GPa": 2.6, "kinetic_energy_and_motion": "O 97%; stretches Nb–O"}, {"frequency_cm-1": 832, "symmetry": "Au", "allowed_in": "infrared", "gruneisen_parameter": 0.32, "slope_cm-1_per_GPa": 2.3, "kinetic_energy_and_motion": "O 95%; stretches Nb–O"}, {"frequency_cm-1": 851, "symmetry": "Bu", "allowed_in": "infrared", "gruneisen_parameter": 0.25, "slope_cm-1_per_GPa": 1.9, "kinetic_energy_and_motion": "O 88%; stretches Nb–O"}, {"frequency_cm-1": 866, "symmetry": "Bg", "allowed_in": "Raman", "gruneisen_parameter": 0.37, "slope_cm-1_per_GPa": 2.8, "kinetic_energy_and_motion": "O 88%; stretches Nb–O"}, {"frequency_cm-1": 866, "symmetry": "Ag", "allowed_in": "Raman", "gruneisen_parameter": 0.38, "slope_cm-1_per_GPa": 2.9, "kinetic_energy_and_motion": "O 89%; stretches Nb–O"}], "bulk_modulus_GPa": 116, "percent_change_of_axes_for_1_percent_of_volume": {"a": 0.2, "b": 0.35, "c": 0.45}}, "ground_state": {"method": "r²SCAN", "program": "dft", "energy_above_hull_meV_per_atom": 2, "magnetic_order": "antiferromagnetic"}, "notes_on_the_results": {"notes": ["The lines at 105, 111, 121, 139, 485 and 513 cm⁻¹ move too unevenly on the two sides to have a single slope. Squeezing and stretching give Grüneisen parameters of 3.94 and 2.22 at 105 cm⁻¹; 4.13 and 2.25 at 111 cm⁻¹; 3.41 and 1.78 at 121 cm⁻¹; 3.26 and 1.65 at 139 cm⁻¹; 0.36 and 0.03 at 485 cm⁻¹; 0.28 and −0.05 at 513 cm⁻¹. Any other figure for such a line is the mean of the two sides', and counts as no value.", "A separate calculation of its harmonic spectrum, by frozen waves, found no imaginary mode at its own wavevectors.", "The remaining notes are on the crystal's structure and ground state.", "Without a U, the gap in r²SCAN of a compound with moments on an open d shell can be several times too narrow."]}, "run_times": {"this_property": ["r²SCAN relaxation in a fixed cell, 9 runs (72 atoms, 48 k-points, spin-polarised): from 1.7 min (4 steps) to 3.6 min (6 steps) on 16 vCPUs (AMD EPYC), summing to 23 min.", "r²SCAN finite-difference Γ-point phonons with their ground state, 3 runs (72 atoms, 36 k-points, spin-polarised): 72 to 76 min each on 16 vCPUs (AMD EPYC), summing to 3.7 h.", "Together these used 65 vCPU-hours."]}}